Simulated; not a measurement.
{"formula": "Ti4VTe8", "space_group": "R-3m", "property": "magnetocrystalline anisotropy and orbital moments", "method": {"name": "r²SCAN with spin–orbit coupling, in the projected form, by second variation, summed by tetrahedra", "program": "dft", "known_error": "On 20 ferromagnetic metals in our tests, given their measured structures and orders, it had the measured easy direction for 16 and the anisotropy constant within a factor of two for 10, but another order can reverse its sign. r²SCAN has no unique form for spins that can tilt. On 60 random magnets with small cells, in the DFT code but with smearing, older PAW data and coarser k-meshes, the spin–orbit part in its multicollinear form, which we trust less, differed from the projected form's by a median of 21%, and had the other sign for 6. In the projected form, second variation came within 10% of self-consistent runs for 56 of the 58 of those that had both."}, "notes": ["These values belong to the calculated collinear order, which may well not be the real one, and another order would have others.", "The anisotropy is for 0 K, and includes the dipolar energy. We haven't tested the orbital moments against measurements.", "The remaining notes are on the crystal's structure and ground state.", "r²SCAN+rVV10 can give a metal moments that are too large, or that the real one lacks, and can choose the wrong order."], "values": {"anisotropy_constant_MJ_per_m3": -0.91, "anisotropy_energy_meV_per_magnetic_atom": -0.98, "easy_plane_at_right_angles_to": "c", "direction_is_clear_of_the_k_point_error": true, "orbital_moments_μB": {"spins along c": {"Ti1": -0.019, "Ti2": -0.001, "V": -0.016, "Te1": 0.004, "Te2": 0.005}, "spins along a": {"Ti1": -0.026, "Ti2": -0.006, "V": 0.002, "Te1": 0.007, "Te2": 0.005}}}, "structure": {"cell": {"a": 7.671, "c": 20.307}, "sites": [["Ti", "3a", 0, 0, 0], ["Ti", "9e", 0.5, 0, 0], ["V", "3b", 0, 0, 0.5], ["Te", "6c", 0, 0, 0.2509], ["Te", "18h", 0.1655, 0.8345, 0.0835]], "relaxed_in": "r²SCAN+rVV10", "starting_structure": "a calculated one from the Alexandria database"}, "ground_state": {"method": "r²SCAN+rVV10", "program": "dft", "energy_above_hull_meV_per_atom": 61, "magnetic_order": "ferrimagnetic"}, "notes_on_the_results": {"notes": ["In the calculated order, spins are opposed in all of the Ti1–V pairs at 5.57 Å and in none of the Ti1–Ti1 pairs at 7.67 Å. An element's sites are numbered as they come in the structure. The real crystal's pattern can be another.", "Spin–orbit coupling is added to the collinear state by second variation. In r²SCAN the spin moments within atomic spheres are Ti1 −0.91, Ti2 −0.36, V 2.52, Te1 0.05, Te2 0.04 μB. The magnetic atoms are taken to be those of Ti1 and V.", "The spins lie in the plane at right angles to c. Along c they cost 0.98 meV per magnetic atom more, so K = −0.91 MJ/m³, to within about 0.06 from the k-points and how they are summed.", "In meV per magnetic atom, the energy along a less that along c is made of −0.95 from spin–orbit coupling in second variation with smearing, −0.02 from removing the smearing and −0.01 from the dipolar fields between the atoms (without a sample's shape). Half the change in each element's spin–orbit energy is Ti +0.00, V −0.02, Te −0.77. That splits what two elements cause together equally between them, and would add up to the first part if second order were exact.", "Orbital moments are means over a site's atoms, projected on orthogonalised (Löwdin) atomic orbitals, in second variation, and positive where parallel to the atom's spin.", "The dipolar part is summed over the spin density of the run without spin–orbit coupling. It leaves out each atom's field on itself, taking an atom to be all the points that lie nearest to it.", "In its projected form, r²SCAN sees the spin density only along the direction that is being tested, so a tilt of the spins away from that direction has no exchange field.", "The finest k-mesh has 3,375 points. The directions' energies are summed on it by tetrahedra, which have no smearing but converge more slowly with the k-mesh. The density, the spin and orbital moments and the elements' shares have a Gaussian smearing of 0.1 eV. The PAW data and the cutoff, of 429 eV, are the defaults of the DFT code."]}, "run_times": {"this_property": ["r²SCAN single point (13 atoms, 5×5×5 k-mesh, spin-polarised): 56 s on 4 vCPUs (Intel Xeon).", "NumPy and SciPy, dipolar sum over the spin density: 20 s on 4 vCPUs (Intel Xeon).", "r²SCAN single point with force-theorem magnetic anisotropy, continued from the converged state, 2 runs (13 atoms, 5×5×5 k-mesh, spin-polarised): 8.5 min (10×10×10 k-mesh for the non-self-consistent bands) and 18 min (15×15×15 k-mesh for the non-self-consistent bands) on 4 vCPUs (Intel Xeon).", "Together these used 1.9 vCPU-hours."]}}